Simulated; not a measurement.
{"formula": "Ca7Cd3N2", "space_group": "Cmmm", "property": "relaxed structure and formation energy", "method": {"name": "r²SCAN", "program": "dft", "known_error": "On alloys and other crystals with few anions or none in our tests, it missed measured formation enthalpies by 0.05 eV per atom and volumes by 1.5% on average. Its competing phases and elements may have used any of our builds. Put on one zero, their energies agreed within 0.13 meV per atom in nine of ten, but about one magnetic run in fifty ended in another state."}, "notes": ["A learned potential took the relaxation's first steps, and DFT finished it. No distortion of lower symmetry was looked for, except any that an order of spins or orbitals brings, so the crystal may be unstable against one.", "The hull is built from a list of measured and predicted phases of these elements, in the same method. Most of those were relaxed by a learned potential and then loosely by DFT, which in a few left the potential's cell as it was.", "The states at the Fermi level are averaged over about 0.1 eV.", "A label such as Ca1 counts that element's sites, in the structure's order.", "The formation energy is relative to fcc Ca, hcp Cd and N₂ molecules.", "Our list of phases has no other structure of this formula, so none was compared.", "r²SCAN can give a metal moments that are too large, or that the real one lacks, and can choose the wrong order."], "structure": {"cell": {"a": 4.884, "b": 24.809, "c": 4.884}, "sites": [["Ca", "2a", 0, 0, 0], ["Ca", "4i", 0, 0.1953, 0], ["Ca", "4i", 0, 0.4001, 0], ["Ca", "4j", 0, 0.099, 0.5], ["Cd", "2c", 0.5, 0, 0.5], ["Cd", "4j", 0, 0.2912, 0.5], ["N", "4i", 0, 0.1013, 0]], "relaxed_in": "r²SCAN", "before_relaxation": {"source": "a calculated one, made by putting other elements into a structure from the Materials Project or the Crystallography Open Database and relaxing it with the learned potential PET-OMat", "space_group": "Cmmm", "cell": {"a": 4.969, "b": 24.814, "c": 4.904}, "sites": [["Ca", "2a", 0, 0, 0], ["Ca", "4i", 0, 0.1957, 0], ["Ca", "4i", 0, 0.4006, 0], ["Ca", "4j", 0, 0.0993, 0.5], ["Cd", "2c", 0.5, 0, 0.5], ["Cd", "4j", 0, 0.2911, 0.5], ["N", "4i", 0, 0.1013, 0]]}}, "values": {"formation_energy_eV_per_atom": -0.639, "energy_above_hull_meV_per_atom": 1, "cohesive_energy_eV_per_atom": 2.92, "band_gap_eV": 0.0, "states_at_fermi_level_per_eV_per_atom": 0.29, "unenhanced_sommerfeld_coefficient_mJ_per_K2_per_mol_of_atoms": 0.69, "density_g_per_cm3": 3.62, "volume_Å3_per_atom": 24.66, "magnetic_order": "antiferromagnetic", "kind_of_order_is_decided_in_this_method": true, "net_moment_μB_per_formula_unit": 0.0, "dimensions_of_bonding": 3, "is_polar": false, "nearest_neighbours_Å": {"Ca–N": 2.33, "Cd–Cd": 3.18, "Ca–Cd": 3.41}, "neighbours": {"Ca1, Ca3 and Ca4": "2 N at 2.44 to 2.51 Å (177 to 180° apart), 4 Cd at 3.45 to 3.66 Å and 8 Ca at 3.40 to 3.48 Å", "Ca2": "1 N at 2.33 Å, 4 Ca (2 at 3.40 and 2 at 3.42 Å) and 6 Cd (2 at 3.41 and 4 at 3.47 Å)", "Cd1": "12 Ca (4 at 3.45, 4 at 3.46 and 4 at 3.48 Å) [cuboctahedron]", "Cd2": "2 Cd at 3.18 Å and 10 Ca at 3.41 to 3.66 Å [cuboctahedron]", "N": "6 Ca (1 at 2.33, 4 at 2.44 and 1 at 2.51 Å) [NCa₆ octahedron]"}, "lowest_mixture_of_other_formulas": [{"formula": "Ca4Cd2N", "space_group": "I4_1/amd", "share_of_atoms": 0.875, "formation_energy_eV_per_atom": -0.604, "structure_is_by_analogy": true}, {"formula": "Ca2N", "space_group": "R-3m", "share_of_atoms": 0.125, "formation_energy_eV_per_atom": -0.897, "structure_is_from": "the Materials Project"}], "energy_above_that_mixture_meV_per_atom": 1}, "notes_on_the_results": {"notes": ["The relaxed crystal is itself among the listed phases, one from Alexandria.", "Its electrons could fill whole bands, but these overlap the next by at least 1.08 eV."]}, "run_times": {"relaxation_and_ground_state": ["The learned potential PET-MAD, first guess at the structure, which DFT may not use (12 atoms): 10 s on 4 vCPUs (AMD EPYC).", "r²SCAN single point, 4 runs (12 atoms): from 15 s (100 k-points, light settings) to 47 s (120 k-points, spin-polarised, light settings) on 4 vCPUs (Intel Xeon), summing to 2.1 min.", "r²SCAN single point, 8 runs (spin-polarised): from 22 s (24 atoms, 60 k-points, light settings) to 99 s (24 atoms, 200 k-points) on 16 vCPUs (Intel Xeon), summing to 6.3 min.", "r²SCAN relaxation, 3 runs (spin-polarised, 5 steps): from 34 s (12 atoms, 128 k-points) to 4.4 min (24 atoms, 200 k-points) on 16 vCPUs (Intel Xeon), summing to 6.1 min.", "r²SCAN single point with band energies (24 atoms, 200 k-points, bands at 90 k-points, spin-polarised): 2.0 min on 16 vCPUs (Intel Xeon).", "Together these used 4.0 vCPU-hours."]}}